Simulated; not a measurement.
{"formula": "NdGaO3", "space_group": "Pnma", "property": "sound speeds, the Debye temperature, and rough estimates of the thermal conductivity", "method": {"name": "Christoffel's equation for sound, starting from the crystal as relaxed in revPBE+D3", "program": "dft", "run_in": "revPBE+D3", "by_quantity": ["Debye temperature, longitudinal speed of sound, transverse speed of sound: revPBE+D3, from the elastic constants"], "in_general": "The elastic constants, from strained cells in the ground state's own method, give the speeds and the Debye temperature. Cahill's model gives the conductivity of a glass, and Slack's formula a rough one for the crystal, with no scattering calculated and the anharmonicity guessed from Poisson's ratio. In our test on 51 measured crystals, with r²SCAN's elastic constants, Slack's was typically off by a factor of 2.6, either way. The ground state's own program gives the stresses. Our own scripts fit the elastic constants to them, and apply the published formulas.", "caveats": ["Our PAW files hold the 4f electrons of Nd in the core, as those of a trivalent ion, so its 4f moments and levels are left out unless a method treats that shell by name."]}, "structure": {"cell": {"a": 5.57, "b": 7.758, "c": 5.444}, "sites": [["Nd", "4c", 0.0502, 0.25, 0.4875], ["Ga", "4a", 0, 0, 0], ["O", "4c", 0.4797, 0.25, 0.5857], ["O", "8d", 0.2077, 0.5457, 0.7084]], "relaxed_in": "revPBE+D3", "starting_structure": "a measured one from the Crystallography Open Database"}, "values": {"longitudinal_sound_speed_of_a_polycrystal_in_km/s": 6.09, "shear_sound_speed_of_a_polycrystal_in_km/s": 3.29, "Debye_mean_of_the_sound_speeds_in_km/s": 3.66, "highest_sound_speed_in_any_direction_in_km/s": 6.36, "lowest_sound_speed_in_any_direction_in_km/s": 2.95, "acoustic_impedance_of_a_polycrystal_in_MRayl": 45.1, "Debye_temperature_from_the_elastic_constants_in_K": 479, "least_lattice_thermal_conductivity_at_300_K_by_Cahill's_model_in_W/(m_K)": 1.15, "lattice_thermal_conductivity_at_300_K_by_Slack's_formula_in_W/(m_K)": 6.2}, "notes_on_the_results": {"notes": ["Sound, from the elastic constants by the DFT code's revPBE+D3: in a polycrystal 6.09 km/s lengthwise and 3.29 in shear, from a bulk modulus of 168 GPa, a shear modulus of 80.2 GPa and a density of 7.40 g/cm³. Its acoustic impedance is 45.1 MRayl.", "The three waves' speeds in km/s are 5.53, 3.83 and 3.10 along a; 6.00, 3.83 and 3.57 along b; 6.22, 3.57 and 3.10 along c. Over all directions they range from 2.95 to 6.36.", "Debye temperature: 479 K, from a mean speed of 3.66 km/s, which is over the single crystal's directions and weights the slowest waves most.", "Cahill's model gives 1.15 W/(m K) at 300 K for the conductivity that its lattice would have as a glass, which is roughly the least that it could have.", "Slack's formula gives 6.2 W/(m K) at 300 K, for 20 atoms in the primitive cell and a Grüneisen parameter of 1.73, which is only guessed from Poisson's ratio, 0.29. No scattering of phonons was calculated."]}, "run_times": {"this_calculation": ["revPBE+D3 relaxation in a fixed cell for the elastic constants, 6 runs (20 atoms, 72 k-points, 5 steps): 12 to 64 s each on 16 vCPUs, summing to 3.0 min.", "revPBE+D3 relaxation in a fixed cell for the elastic constants (20 atoms, 72 k-points, 1 step): 14 s on 4 vCPUs (Intel Xeon).", "Together these used 48 vCPU-minutes."]}}